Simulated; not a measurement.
{"formula": "Ba4PIBr2", "space_group": "P2/m", "property": "band gap", "method": {"name": "HSE06, without phonons or spin–orbit coupling, but for the values that name the coupling", "program": "dft", "known_error": "In our tests HSE06 closed several narrow gaps, of up to 0.3 eV, and an optical one of 0.75 eV. A zero can also be false where the real crystal has a lower symmetry."}, "notes": ["The calculation keeps the crystal's symmetry, so it could miss a gap that needs orbitals or charges to order, or atoms to pair."], "structure": {"cell": {"a": 8.038, "b": 4.69, "c": 8.364, "beta": 109.21}, "sites": [["Ba", "2m", 0.2458, 0, 0.7753], ["Ba", "2n", 0.2303, 0.5, 0.2195], ["P", "1a", 0, 0, 0], ["I", "1f", 0, 0.5, 0.5], ["Br", "1e", 0.5, 0.5, 0], ["Br", "1g", 0.5, 0, 0.5]], "relaxed_in": "r²SCAN+rVV10", "starting_structure": "a calculated one from the Alexandria database"}, "values": {"band_gap_eV": 0.0, "band_gap_with_spin_orbit_eV": 0.0}, "ground_state": {"method": "r²SCAN+rVV10", "program": "dft", "energy_above_hull_meV_per_atom": 34, "band_gap_eV": 0.0, "band_gap_with_spin_orbit_eV": 0.0, "magnetic_order": "none"}, "notes_on_the_results": {"notes": ["When HSE06 is made self-consistent with spin–orbit coupling, there is still no gap."]}, "run_times": {"this_property": ["HSE06 single point with band energies (8 atoms, 54 k-points, bands at 10 k-points): 26 s on 16 vCPUs (Intel Xeon).", "r²SCAN+SOC single point with band energies (8 atoms, 96 k-points, with a search for the band edges over many further k-points): 19 s on 16 vCPUs (Intel Xeon).", "HSE06+SOC single point with band energies (8 atoms, 54 k-points, bands at 1 k-point): 91 s on 16 vCPUs (AMD EPYC).", "r²SCAN single point (8 atoms, 32 k-points): 9 s on 4 vCPUs (Intel Xeon).", "r²SCAN single point (8 atoms, 324 k-points): 18 s on 16 vCPUs (Intel Xeon).", "r²SCAN single point with band energies (8 atoms, 144 k-points, bands at 236 k-points): 20 s on 16 vCPUs (Intel Xeon).", "Together these used 47 vCPU-minutes."]}}